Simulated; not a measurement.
{"material": "Cu in Ti", "family": "solutes and basal stacking faults in ruthenium and titanium", "design": {"metal": "Ti", "solute": "Cu"}, "subject": "A solute's effect on the basal stacking fault I₂ of an hcp metal", "method": "The DFT code: r²SCAN with PAW at 420 eV and Gaussian smearing of 0.2 eV, extrapolated to none. Periodic stacks of six basal layers of four atoms, with and without the intrinsic fault I₂, have their atoms relaxed in a fixed cell, on a mesh of 17×17×6 k-points in Ru and 15×15×6 in Ti. A solute's volume comes from the stress in a crystal of 96 atoms, which the learned potential PET-OMat (for Ru) or PET-MAD (for Ti) relaxes first. V, Cr, Mn, Fe and Co are given a starting spin. If that potential finds that a rattle lowers any stack with the solute, all four start from its rattled minima, on a coarser mesh.", "check_against_measurements": {"summary": "No measured slope was found for any hcp metal, so the checks are on others. Five solutes' slopes in Cu and Ag were off by 60% of their size, and the ratio between two pure fcc metals' faults by about 30%. A sixth slope, of Mg in Al (Kritzinger 1967), whose measured change is within its own error, was missed by 36 mJ/m² for each at.%. The one hcp metal with a measured fault, Co, came out with the wrong sign (−75 mJ/m², against 27, Korner 1983), and so isn't offered.", "properties": {"slope of the stacking-fault energy": {"bar": "unchecked", "least_change_taken_as_resolved": "20 mJ/m² per at.%"}}}, "limits": "All is at 0 K. The solute takes the place of a metal atom and lies at random, so it doesn't gather at the fault, and whether it would dissolve or precipitate isn't tested. Each solute has six images of itself two bond lengths away in its layer, with their spins parallel, and the slope is that between 0 and 4.2 at.%. A solute with spin starts from one state in each cell, and no lower one is sought.", "values": [{"property": "volume that one dissolved atom adds", "value": -6.512, "unit": "Å³"}, {"property": "stacking-fault energy of the pure metal", "value": 349.498, "unit": "mJ/m²"}, {"property": "slope of the stacking-fault energy", "value": -7.668, "unit": "mJ/m² per at.%"}], "report": "Ti is hcp here, with a = 2.935 Å, c = 4.637 Å and a bulk modulus of 118 GPa.\nIn the grain, Cu (in place of one Ti, 12 neighbours at 2.82–2.91 Å and the next at 4.14) changes the volume by -6.51 Å³, or -38% of one Ti atom's. The learned potential PET-MAD relaxed that cell, and r²SCAN relaxed it further.\nAt 0 K, the intrinsic stacking fault of pure Ti costs 349.5 mJ/m². With Cu as a quarter of the first, second or third layer from the fault, it costs 323.8, 282.8 or 346.1. Their mean, 317.5, stands for a random solution of 4.2 at.%, at that solution's own volume, so each at.% changes the fault's energy by -7.67 mJ/m².", "cells": [{"cell": "clean grain", "k_mesh": [5, 5, 4], "energy_eV": -240419.26746947475, "stress_GPa": [[-0.0823, -0.0, 0.0], [-0.0, -0.0823, 0.0], [0.0, 0.0, -0.0944]], "total_site_moment_bohr_magnetons": 0.0, "start_made_by": "the ideal lattice", "start_angstrom": {"symbols": ["Ti", "Ti", "Ti", "Ti", "Ti", "Ti", "Ti", "Ti", "Ti", "Ti", "Ti", "Ti", "Ti", "Ti", "Ti", "Ti", "Ti", "Ti", "Ti", "Ti", "Ti", "Ti", "Ti", "Ti", "Ti", "Ti", "Ti", "Ti", "Ti", "Ti", "Ti", "Ti", "Ti", "Ti", "Ti", "Ti", "Ti", "Ti", "Ti", "Ti", "Ti", "Ti", "Ti", "Ti", "Ti", "Ti", "Ti", "Ti", "Ti", "Ti", "Ti", "Ti", "Ti", "Ti", "Ti", "Ti", "Ti", "Ti", "Ti", "Ti", "Ti", "Ti", "Ti", "Ti", "Ti", "Ti", "Ti", "Ti", "Ti", "Ti", "Ti", "Ti", "Ti", "Ti", "Ti", "Ti", "Ti", "Ti", "Ti", "Ti", "Ti", "Ti", "Ti", "Ti", "Ti", "Ti", "Ti", "Ti", "Ti", "Ti", "Ti", "Ti", "Ti", "Ti", "Ti", "Ti"], "cell": [[11.7404, 0.0, 0.0], [-5.8702, 10.167485, 0.0], [0.0, 0.0, 13.9107]], "positions": [[0.0, 0.0, 0.0], [0.0, 1.694581, 2.31845], [0.0, 0.0, 4.6369], [0.0, 1.694581, 6.95535], [0.0, 0.0, 9.2738], [0.0, 1.694581, 11.59225], [-1.46755, 2.541871, 0.0], [-1.46755, 4.236452, 2.31845], [-1.46755, 2.541871, 4.6369], [-1.46755, 4.236452, 6.95535], [-1.46755, 2.541871, 9.2738], [-1.46755, 4.236452, 11.59225], [-2.9351, 5.083742, 0.0], [-2.9351, 6.778323, 2.31845], [-2.9351, 5.083742, 4.6369], [-2.9351, 6.778323, 6.95535], [-2.9351, 5.083742, 9.2738], [-2.9351, 6.778323, 11.59225], [-4.40265, 7.625613, 0.0], [-4.40265, 9.320194, 2.31845], [-4.40265, 7.625613, 4.6369], [-4.40265, 9.320194, 6.95535], [-4.40265, 7.625613, 9.2738], [-4.40265, 9.320194, 11.59225], [2.9351, 0.0, 0.0], [2.9351, 1.694581, 2.31845], [2.9351, 0.0, 4.6369], [2.9351, 1.694581, 6.95535], [2.9351, 0.0, 9.2738], [2.9351, 1.694581, 11.59225], [1.46755, 2.541871, 0.0], [1.46755, 4.236452, 2.31845], [1.46755, 2.541871, 4.6369], [1.46755, 4.236452, 6.95535], [1.46755, 2.541871, 9.2738], [1.46755, 4.236452, 11.59225], [0.0, 5.083742, 0.0], [0.0, 6.778323, 2.31845], [0.0, 5.083742, 4.6369], [0.0, 6.778323, 6.95535], [0.0, 5.083742, 9.2738], [0.0, 6.778323, 11.59225], [-1.46755, 7.625613, 0.0], [-1.46755, 9.320194, 2.31845], [-1.46755, 7.625613, 4.6369], [-1.46755, 9.320194, 6.95535], [-1.46755, 7.625613, 9.2738], [-1.46755, 9.320194, 11.59225], [5.8702, 0.0, 0.0], [5.8702, 1.694581, 2.31845], [5.8702, 0.0, 4.6369], [5.8702, 1.694581, 6.95535], [5.8702, 0.0, 9.2738], [5.8702, 1.694581, 11.59225], [4.40265, 2.541871, 0.0], [4.40265, 4.236452, 2.31845], [4.40265, 2.541871, 4.6369], [4.40265, 4.236452, 6.95535], [4.40265, 2.541871, 9.2738], [4.40265, 4.236452, 11.59225], [2.9351, 5.083742, 0.0], [2.9351, 6.778323, 2.31845], [2.9351, 5.083742, 4.6369], [2.9351, 6.778323, 6.95535], [2.9351, 5.083742, 9.2738], [2.9351, 6.778323, 11.59225], [1.46755, 7.625613, 0.0], [1.46755, 9.320194, 2.31845], [1.46755, 7.625613, 4.6369], [1.46755, 9.320194, 6.95535], [1.46755, 7.625613, 9.2738], [1.46755, 9.320194, 11.59225], [8.8053, 0.0, 0.0], [8.8053, 1.694581, 2.31845], [8.8053, 0.0, 4.6369], [8.8053, 1.694581, 6.95535], [8.8053, 0.0, 9.2738], [8.8053, 1.694581, 11.59225], [7.33775, 2.541871, 0.0], [7.33775, 4.236452, 2.31845], [7.33775, 2.541871, 4.6369], [7.33775, 4.236452, 6.95535], [7.33775, 2.541871, 9.2738], [7.33775, 4.236452, 11.59225], [5.8702, 5.083742, 0.0], [5.8702, 6.778323, 2.31845], [5.8702, 5.083742, 4.6369], [5.8702, 6.778323, 6.95535], [5.8702, 5.083742, 9.2738], [5.8702, 6.778323, 11.59225], [4.40265, 7.625613, 0.0], [4.40265, 9.320194, 2.31845], [4.40265, 7.625613, 4.6369], [4.40265, 9.320194, 6.95535], [4.40265, 7.625613, 9.2738], [4.40265, 9.320194, 11.59225]]}, "relaxed_by_dft_angstrom": {"symbols": ["Ti", "Ti", "Ti", "Ti", "Ti", "Ti", "Ti", "Ti", "Ti", "Ti", "Ti", "Ti", "Ti", "Ti", "Ti", "Ti", "Ti", "Ti", "Ti", "Ti", "Ti", "Ti", "Ti", "Ti", "Ti", "Ti", "Ti", "Ti", "Ti", "Ti", "Ti", "Ti", "Ti", "Ti", "Ti", "Ti", "Ti", "Ti", "Ti", "Ti", "Ti", "Ti", "Ti", "Ti", "Ti", "Ti", "Ti", "Ti", "Ti", "Ti", "Ti", "Ti", "Ti", "Ti", "Ti", "Ti", "Ti", "Ti", "Ti", "Ti", "Ti", "Ti", "Ti", "Ti", "Ti", "Ti", "Ti", "Ti", "Ti", "Ti", "Ti", "Ti", "Ti", "Ti", "Ti", "Ti", "Ti", "Ti", "Ti", "Ti", "Ti", "Ti", "Ti", "Ti", "Ti", "Ti", "Ti", "Ti", "Ti", "Ti", "Ti", "Ti", "Ti", "Ti", "Ti", "Ti"], "cell": [[11.7404, 0.0, 0.0], [-5.8702, 10.167485, 0.0], [0.0, 0.0, 13.9107]], "positions": [[-0.0, -0.0, -0.0], [0.0, 1.694581, 2.31845], [-0.0, -0.0, 4.6369], [0.0, 1.694581, 6.95535], [-0.0, -0.0, 9.2738], [0.0, 1.694581, 11.59225], [-1.46755, 2.541871, -0.0], [-1.46755, 4.236452, 2.31845], [-1.46755, 2.541871, 4.6369], [-1.46755, 4.236452, 6.95535], [-1.46755, 2.541871, 9.2738], [-1.46755, 4.236452, 11.59225], [-2.9351, 5.083742, -0.0], [-2.9351, 6.778323, 2.31845], [-2.9351, 5.083742, 4.6369], [-2.9351, 6.778323, 6.95535], [-2.9351, 5.083742, 9.2738], [-2.9351, 6.778323, 11.59225], [-4.40265, 7.625613, -0.0], [-4.40265, 9.320194, 2.31845], [-4.40265, 7.625613, 4.6369], [-4.40265, 9.320194, 6.95535], [-4.40265, 7.625613, 9.2738], [-4.40265, 9.320194, 11.59225], [2.9351, -0.0, -0.0], [2.9351, 1.694581, 2.31845], [2.9351, -0.0, 4.6369], [2.9351, 1.694581, 6.95535], [2.9351, -0.0, 9.2738], [2.9351, 1.694581, 11.59225], [1.46755, 2.541871, -0.0], [1.46755, 4.236452, 2.31845], [1.46755, 2.541871, 4.6369], [1.46755, 4.236452, 6.95535], [1.46755, 2.541871, 9.2738], [1.46755, 4.236452, 11.59225], [-0.0, 5.083742, -0.0], [-0.0, 6.778323, 2.31845], [-0.0, 5.083742, 4.6369], [-0.0, 6.778323, 6.95535], [-0.0, 5.083742, 9.2738], [-0.0, 6.778323, 11.59225], [-1.46755, 7.625613, -0.0], [-1.46755, 9.320194, 2.31845], [-1.46755, 7.625613, 4.6369], [-1.46755, 9.320194, 6.95535], [-1.46755, 7.625613, 9.2738], [-1.46755, 9.320194, 11.59225], [5.8702, -0.0, -0.0], [5.8702, 1.694581, 2.31845], [5.8702, -0.0, 4.6369], [5.8702, 1.694581, 6.95535], [5.8702, -0.0, 9.2738], [5.8702, 1.694581, 11.59225], [4.40265, 2.541871, -0.0], [4.40265, 4.236452, 2.31845], [4.40265, 2.541871, 4.6369], [4.40265, 4.236452, 6.95535], [4.40265, 2.541871, 9.2738], [4.40265, 4.236452, 11.59225], [2.9351, 5.083742, -0.0], [2.9351, 6.778323, 2.31845], [2.9351, 5.083742, 4.6369], [2.9351, 6.778323, 6.95535], [2.9351, 5.083742, 9.2738], [2.9351, 6.778323, 11.59225], [1.46755, 7.625613, -0.0], [1.46755, 9.320194, 2.31845], [1.46755, 7.625613, 4.6369], [1.46755, 9.320194, 6.95535], [1.46755, 7.625613, 9.2738], [1.46755, 9.320194, 11.59225], [8.8053, -0.0, -0.0], [8.8053, 1.694581, 2.31845], [8.8053, -0.0, 4.6369], [8.8053, 1.694581, 6.95535], [8.8053, -0.0, 9.2738], [8.8053, 1.694581, 11.59225], [7.33775, 2.541871, -0.0], [7.33775, 4.236452, 2.31845], [7.33775, 2.541871, 4.6369], [7.33775, 4.236452, 6.95535], [7.33775, 2.541871, 9.2738], [7.33775, 4.236452, 11.59225], [5.8702, 5.083742, -0.0], [5.8702, 6.778323, 2.31845], [5.8702, 5.083742, 4.6369], [5.8702, 6.778323, 6.95535], [5.8702, 5.083742, 9.2738], [5.8702, 6.778323, 11.59225], [4.40265, 7.625613, -0.0], [4.40265, 9.320194, 2.31845], [4.40265, 7.625613, 4.6369], [4.40265, 9.320194, 6.95535], [4.40265, 7.625613, 9.2738], [4.40265, 9.320194, 11.59225]]}}, {"cell": "grain with one Cu", "site": "in place of one Ti, 12 neighbours at 2.82–2.91 Å and the next at 4.14", "energy_from_the_grain_eV": 0.0, "k_mesh": [5, 5, 4], "energy_eV": -244545.95015712298, "stress_GPa": [[0.3847, 0.0, -0.0], [0.0, 0.3847, -0.0], [-0.0, -0.0, 0.354]], "total_site_moment_bohr_magnetons": 0.0, "start_made_by": "relaxation in the learned potential PET-MAD", "start_angstrom": {"symbols": ["Cu", "Ti", "Ti", "Ti", "Ti", "Ti", "Ti", "Ti", "Ti", "Ti", "Ti", "Ti", "Ti", "Ti", "Ti", "Ti", "Ti", "Ti", "Ti", "Ti", "Ti", "Ti", "Ti", "Ti", "Ti", "Ti", "Ti", "Ti", "Ti", "Ti", "Ti", "Ti", "Ti", "Ti", "Ti", "Ti", "Ti", "Ti", "Ti", "Ti", "Ti", "Ti", "Ti", "Ti", "Ti", "Ti", "Ti", "Ti", "Ti", "Ti", "Ti", "Ti", "Ti", "Ti", "Ti", "Ti", "Ti", "Ti", "Ti", "Ti", "Ti", "Ti", "Ti", "Ti", "Ti", "Ti", "Ti", "Ti", "Ti", "Ti", "Ti", "Ti", "Ti", "Ti", "Ti", "Ti", "Ti", "Ti", "Ti", "Ti", "Ti", "Ti", "Ti", "Ti", "Ti", "Ti", "Ti", "Ti", "Ti", "Ti", "Ti", "Ti", "Ti", "Ti", "Ti", "Ti"], "cell": [[11.7404, 0.0, 0.0], [-5.8702, 10.167485, 0.0], [0.0, 0.0, 13.9107]], "positions": [[0.000944, 0.003896, 0.004883], [0.000944, 1.650423, 2.282363], [0.000944, 0.003896, 4.592221], [0.000944, 1.695994, 6.960233], [0.000944, 0.003896, 9.328246], [0.000944, 1.650423, 11.638103], [-1.487818, 2.482268, 0.004883], [-1.458669, 4.226305, 2.312571], [-1.455537, 2.544287, 4.632657], [-1.46709, 4.238846, 6.960233], [-1.455537, 2.544287, 9.28781], [-1.458669, 4.226305, 11.607896], [-2.931212, 5.089338, 0.004883], [-2.94235, 6.796114, 2.312571], [-2.934769, 5.087285, 4.632861], [-2.935699, 6.782551, 6.960233], [-2.934769, 5.087285, 9.287605], [-2.94235, 6.796114, 11.607896], [-4.467304, 7.642889, 0.004883], [-4.443322, 9.348118, 2.282363], [-4.397453, 7.639836, 4.632657], [-4.403856, 9.325332, 6.960233], [-4.397453, 7.639836, 9.28781], [-4.443322, 9.348118, 11.638103], [2.891658, 0.054016, 0.004883], [2.951407, 1.707347, 2.338219], [2.929228, -0.00495, 4.632657], [2.932246, 1.696284, 6.960233], [2.929228, -0.00495, 9.28781], [2.951407, 1.707347, 11.582247], [1.489706, 2.482268, 0.004883], [1.460557, 4.226305, 2.312571], [1.457425, 2.544287, 4.632657], [1.468978, 4.238846, 6.960233], [1.457425, 2.544287, 9.28781], [1.460557, 4.226305, 11.607896], [0.000944, 5.058002, 0.004883], [0.000944, 6.782219, 2.302896], [0.000944, 5.09336, 4.636218], [0.000944, 6.782219, 6.960233], [0.000944, 5.09336, 9.284248], [0.000944, 6.782219, 11.61757], [-1.492272, 7.644328, 0.004883], [-1.482736, 9.324239, 2.312571], [-1.461651, 7.626649, 4.636218], [-1.467665, 9.325261, 6.960233], [-1.461651, 7.626649, 9.284248], [-1.482736, 9.324239, 11.607896], [5.871144, 0.000497, 0.004883], [5.871144, 1.697606, 2.317362], [5.871144, 0.004604, 4.632861], [5.871144, 1.696252, 6.960233], [5.871144, 0.004604, 9.287605], [5.871144, 1.697606, 11.603104], [4.388533, 2.537072, 0.004883], [4.40284, 4.240784, 2.317362], [4.406232, 2.54729, 4.646913], [4.401667, 4.241461, 6.960233], [4.406232, 2.54729, 9.273553], [4.40284, 4.240784, 11.603104], [2.9331, 5.089338, 0.004883], [2.944238, 6.796114, 2.312571], [2.936657, 5.087285, 4.632861], [2.937587, 6.782551, 6.960233], [2.936657, 5.087285, 9.287605], [2.944238, 6.796114, 11.607896], [1.49416, 7.644328, 0.004883], [1.484624, 9.324239, 2.312571], [1.463539, 7.626649, 4.636218], [1.469553, 9.325261, 6.960233], [1.463539, 7.626649, 9.284248], [1.484624, 9.324239, 11.607896], [8.85063, 0.054016, 0.004883], [8.790881, 1.707347, 2.338219], [8.813061, -0.00495, 4.632657], [8.810042, 1.696284, 6.960233], [8.813061, -0.00495, 9.28781], [8.790881, 1.707347, 11.582247], [7.353755, 2.537072, 0.004883], [7.339448, 4.240784, 2.317362], [7.336056, 2.54729, 4.646913], [7.340621, 4.241461, 6.960233], [7.336056, 2.54729, 9.273553], [7.339448, 4.240784, 11.603104], [5.871144, 5.10503, 0.004883], [5.871144, 6.76448, 2.338219], [5.871144, 5.084592, 4.646913], [5.871144, 6.786605, 6.960233], [5.871144, 5.084592, 9.273553], [5.871144, 6.76448, 11.582247], [4.469192, 7.642889, 0.004883], [4.44521, 9.348118, 2.282363], [4.399341, 7.639836, 4.632657], [4.405744, 9.325332, 6.960233], [4.399341, 7.639836, 9.28781], [4.44521, 9.348118, 11.638103]]}, "relaxed_by_dft_angstrom": {"symbols": ["Cu", "Ti", "Ti", "Ti", "Ti", "Ti", "Ti", "Ti", "Ti", "Ti", "Ti", "Ti", "Ti", "Ti", "Ti", "Ti", "Ti", "Ti", "Ti", "Ti", "Ti", "Ti", "Ti", "Ti", "Ti", "Ti", "Ti", "Ti", "Ti", "Ti", "Ti", "Ti", "Ti", "Ti", "Ti", "Ti", "Ti", "Ti", "Ti", "Ti", "Ti", "Ti", "Ti", "Ti", "Ti", "Ti", "Ti", "Ti", "Ti", "Ti", "Ti", "Ti", "Ti", "Ti", "Ti", "Ti", "Ti", "Ti", "Ti", "Ti", "Ti", "Ti", "Ti", "Ti", "Ti", "Ti", "Ti", "Ti", "Ti", "Ti", "Ti", "Ti", "Ti", "Ti", "Ti", "Ti", "Ti", "Ti", "Ti", "Ti", "Ti", "Ti", "Ti", "Ti", "Ti", "Ti", "Ti", "Ti", "Ti", "Ti", "Ti", "Ti", "Ti", "Ti", "Ti", "Ti"], "cell": [[11.7404, 0.0, 0.0], [-5.8702, 10.167485, 0.0], [0.0, 0.0, 13.9107]], "positions": [[0.000944, 0.003896, 0.004883], [0.000944, 1.665247, 2.283873], [0.000944, 0.003896, 4.58171], [0.000944, 1.690228, 6.960233], [0.000944, 0.003896, 9.338756], [0.000944, 1.665247, 11.636593], [-1.494924, 2.497095, 0.004883], [-1.462761, 4.234032, 2.31377], [-1.452087, 2.541954, 4.635716], [-1.466463, 4.240842, 6.960233], [-1.452087, 2.541954, 9.28475], [-1.462761, 4.234032, 11.606696], [-2.937022, 5.085984, 0.004883], [-2.937704, 6.788707, 2.31377], [-2.937115, 5.08593, 4.633345], [-2.933657, 6.782097, 6.960233], [-2.937115, 5.08593, 9.287121], [-2.937704, 6.788707, 11.606696], [-4.458016, 7.629322, 0.004883], [-4.430484, 9.340706, 2.283873], [-4.397749, 7.64399, 4.635716], [-4.40885, 9.328215, 6.960233], [-4.397749, 7.64399, 9.28475], [-4.430484, 9.340706, 11.636593], [2.908052, 0.052756, 0.004883], [2.957878, 1.711083, 2.351514], [2.925482, -0.006771, 4.635716], [2.93193, 1.696102, 6.960233], [2.925482, -0.006771, 9.28475], [2.957878, 1.711083, 11.568952], [1.496812, 2.497095, 0.004883], [1.464649, 4.234032, 2.31377], [1.453975, 2.541954, 4.635716], [1.468351, 4.240842, 6.960233], [1.453975, 2.541954, 9.28475], [1.464649, 4.234032, 11.606696], [0.000944, 5.057814, 0.004883], [0.000944, 6.782219, 2.297767], [0.000944, 5.096654, 4.636518], [0.000944, 6.782219, 6.960233], [0.000944, 5.096654, 9.283949], [0.000944, 6.782219, 11.6227], [-1.492434, 7.644422, 0.004883], [-1.473999, 9.323919, 2.31377], [-1.458799, 7.625002, 4.636518], [-1.46625, 9.32372, 6.960233], [-1.458799, 7.625002, 9.283949], [-1.473999, 9.323919, 11.606696], [5.871144, 0.007206, 0.004883], [5.871144, 1.705808, 2.324422], [5.871144, 0.007313, 4.633345], [5.871144, 1.693949, 6.960233], [5.871144, 0.007313, 9.287121], [5.871144, 1.705808, 11.596044], [4.406403, 2.547389, 0.004883], [4.409943, 4.236683, 2.324422], [4.405186, 2.546686, 4.64939], [4.399673, 4.242612, 6.960233], [4.405186, 2.546686, 9.271076], [4.409943, 4.236683, 11.596044], [2.93891, 5.085984, 0.004883], [2.939592, 6.788707, 2.31377], [2.939003, 5.08593, 4.633345], [2.935545, 6.782097, 6.960233], [2.939003, 5.08593, 9.287121], [2.939592, 6.788707, 11.606696], [1.494322, 7.644422, 0.004883], [1.475887, 9.323919, 2.31377], [1.460687, 7.625002, 4.636518], [1.468138, 9.32372, 6.960233], [1.460687, 7.625002, 9.283949], [1.475887, 9.323919, 11.606696], [8.834236, 0.052756, 0.004883], [8.78441, 1.711083, 2.351514], [8.816806, -0.006771, 4.635716], [8.810358, 1.696102, 6.960233], [8.816806, -0.006771, 9.28475], [8.78441, 1.711083, 11.568952], [7.335885, 2.547389, 0.004883], [7.332345, 4.236683, 2.324422], [7.337102, 2.546686, 4.64939], [7.342615, 4.242612, 6.960233], [7.337102, 2.546686, 9.271076], [7.332345, 4.236683, 11.596044], [5.871144, 5.084394, 0.004883], [5.871144, 6.757007, 2.351514], [5.871144, 5.085801, 4.64939], [5.871144, 6.78697, 6.960233], [5.871144, 5.085801, 9.271076], [5.871144, 6.757007, 11.568952], [4.459904, 7.629322, 0.004883], [4.432372, 9.340706, 2.283873], [4.399637, 7.64399, 4.635716], [4.410738, 9.328215, 6.960233], [4.399637, 7.64399, 9.28475], [4.432372, 9.340706, 11.636593]]}}, {"cell": "close-packed stack, pure, with no fault", "k_mesh": [15, 15, 6], "energy_eV": -60104.81700104462, "stress_GPa": [[-0.0911, -0.0, 0.0], [-0.0, -0.0911, 0.0], [0.0, 0.0, -0.0926]], "total_site_moment_bohr_magnetons": 0.0, "start_made_by": "the ideal lattice", "start_angstrom": {"symbols": ["Ti", "Ti", "Ti", "Ti", "Ti", "Ti", "Ti", "Ti", "Ti", "Ti", "Ti", "Ti", "Ti", "Ti", "Ti", "Ti", "Ti", "Ti", "Ti", "Ti", "Ti", "Ti", "Ti", "Ti"], "cell": [[5.87, 0.0, 0.0], [2.935, 5.083569, 0.0], [0.0, 0.0, 13.911]], "positions": [[0.0, 0.0, 0.0], [7.3375, 4.236308, 2.3185], [1.4675, 2.541785, 0.0], [5.87, 1.694523, 2.3185], [2.935, 0.0, 0.0], [4.4025, 4.236308, 2.3185], [4.4025, 2.541785, 0.0], [2.935, 1.694523, 2.3185], [0.0, 0.0, 4.637], [7.3375, 4.236308, 6.9555], [1.4675, 2.541785, 4.637], [5.87, 1.694523, 6.9555], [2.935, 0.0, 4.637], [4.4025, 4.236308, 6.9555], [4.4025, 2.541785, 4.637], [2.935, 1.694523, 6.9555], [0.0, 0.0, 9.274], [7.3375, 4.236308, 11.5925], [1.4675, 2.541785, 9.274], [5.87, 1.694523, 11.5925], [2.935, 0.0, 9.274], [4.4025, 4.236308, 11.5925], [4.4025, 2.541785, 9.274], [2.935, 1.694523, 11.5925]]}, "relaxed_by_dft_angstrom": {"symbols": ["Ti", "Ti", "Ti", "Ti", "Ti", "Ti", "Ti", "Ti", "Ti", "Ti", "Ti", "Ti", "Ti", "Ti", "Ti", "Ti", "Ti", "Ti", "Ti", "Ti", "Ti", "Ti", "Ti", "Ti"], "cell": [[5.87, 0.0, 0.0], [2.935, 5.083569, 0.0], [0.0, 0.0, 13.911]], "positions": [[-0.0, 0.0, 0.0], [7.3375, 4.236308, 2.3185], [1.4675, 2.541785, 0.0], [5.87, 1.694523, 2.3185], [2.935, 0.0, 0.0], [4.4025, 4.236308, 2.3185], [4.4025, 2.541785, 0.0], [2.935, 1.694523, 2.3185], [-0.0, 0.0, 4.637], [7.3375, 4.236308, 6.9555], [1.4675, 2.541785, 4.637], [5.87, 1.694523, 6.9555], [2.935, 0.0, 4.637], [4.4025, 4.236308, 6.9555], [4.4025, 2.541785, 4.637], [2.935, 1.694523, 6.9555], [-0.0, 0.0, 9.274], [7.3375, 4.236308, 11.5925], [1.4675, 2.541785, 9.274], [5.87, 1.694523, 11.5925], [2.935, 0.0, 9.274], [4.4025, 4.236308, 11.5925], [4.4025, 2.541785, 9.274], [2.935, 1.694523, 11.5925]]}}, {"cell": "close-packed stack, pure, with a fault", "k_mesh": [15, 15, 6], "energy_eV": -60104.166062664975, "stress_GPa": [[0.0061, 0.0, -0.0003], [0.0, 0.0061, 0.0002], [-0.0003, 0.0002, -1.2946]], "total_site_moment_bohr_magnetons": 0.0, "start_made_by": "the ideal lattice", "start_angstrom": {"symbols": ["Ti", "Ti", "Ti", "Ti", "Ti", "Ti", "Ti", "Ti", "Ti", "Ti", "Ti", "Ti", "Ti", "Ti", "Ti", "Ti", "Ti", "Ti", "Ti", "Ti", "Ti", "Ti", "Ti", "Ti"], "cell": [[5.87, 0.0, 0.0], [2.935, 5.083569, 0.0], [-1.4675, 0.847262, 13.911]], "positions": [[0.0, 0.0, 0.0], [7.3375, 4.236308, 2.3185], [1.4675, 2.541785, 0.0], [5.87, 1.694523, 2.3185], [2.935, 0.0, 0.0], [4.4025, 4.236308, 2.3185], [4.4025, 2.541785, 0.0], [2.935, 1.694523, 2.3185], [2.935, 5.083569, 4.637], [1.4675, 4.236308, 6.9555], [1.4675, 2.541785, 4.637], [-0.0, 1.694523, 6.9555], [5.87, 5.083569, 4.637], [4.4025, 4.236308, 6.9555], [4.4025, 2.541785, 4.637], [2.935, 1.694523, 6.9555], [2.935, 5.083569, 9.274], [1.4675, 4.236308, 11.5925], [1.4675, 2.541785, 9.274], [-0.0, 1.694523, 11.5925], [5.87, 5.083569, 9.274], [4.4025, 4.236308, 11.5925], [4.4025, 2.541785, 9.274], [2.935, 1.694523, 11.5925]]}, "relaxed_by_dft_angstrom": {"symbols": ["Ti", "Ti", "Ti", "Ti", "Ti", "Ti", "Ti", "Ti", "Ti", "Ti", "Ti", "Ti", "Ti", "Ti", "Ti", "Ti", "Ti", "Ti", "Ti", "Ti", "Ti", "Ti", "Ti", "Ti"], "cell": [[5.87, 0.0, 0.0], [2.935, 5.083569, 0.0], [-1.4675, 0.847262, 13.911]], "positions": [[0.000113, -6.5e-05, 0.008602], [7.337815, 4.236126, 2.331054], [1.467613, 2.541719, 0.008602], [5.870315, 1.694342, 2.331054], [2.935113, -6.5e-05, 0.008602], [4.402815, 4.236126, 2.331054], [4.402613, 2.541719, 0.008602], [2.935315, 1.694342, 2.331054], [2.935317, 5.083386, 4.650367], [1.467183, 4.236491, 6.942133], [1.467817, 2.541601, 4.650367], [-0.000317, 1.694707, 6.942133], [5.870317, 5.083386, 4.650367], [4.402183, 4.236491, 6.942133], [4.402817, 2.541601, 4.650367], [2.934683, 1.694707, 6.942133], [2.934685, 5.083751, 9.261446], [1.467387, 4.236373, 11.583898], [1.467185, 2.541966, 9.261446], [-0.000113, 1.694589, 11.583898], [5.869685, 5.083751, 9.261446], [4.402387, 4.236373, 11.583898], [4.402185, 2.541966, 9.261446], [2.934887, 1.694589, 11.583898]]}}, {"cell": "close-packed stack, one Cu, with no fault", "k_mesh": [15, 15, 6], "energy_eV": -64231.51157152408, "stress_GPa": [[-0.3031, -0.0, -0.0], [-0.0, -0.3031, 0.0], [-0.0, 0.0, 0.4506]], "total_site_moment_bohr_magnetons": 0.0, "start_made_by": "the ideal lattice", "start_angstrom": {"symbols": ["Cu", "Ti", "Ti", "Ti", "Ti", "Ti", "Ti", "Ti", "Ti", "Ti", "Ti", "Ti", "Ti", "Ti", "Ti", "Ti", "Ti", "Ti", "Ti", "Ti", "Ti", "Ti", "Ti", "Ti"], "cell": [[5.84, 0.0, 0.0], [2.92, 5.057588, 0.0], [0.0, 0.0, 13.839]], "positions": [[0.0, 0.0, 0.0], [7.3, 4.214657, 2.3065], [1.46, 2.528794, 0.0], [5.84, 1.685863, 2.3065], [2.92, 0.0, 0.0], [4.38, 4.214657, 2.3065], [4.38, 2.528794, 0.0], [2.92, 1.685863, 2.3065], [0.0, 0.0, 4.613], [7.3, 4.214657, 6.9195], [1.46, 2.528794, 4.613], [5.84, 1.685863, 6.9195], [2.92, 0.0, 4.613], [4.38, 4.214657, 6.9195], [4.38, 2.528794, 4.613], [2.92, 1.685863, 6.9195], [0.0, 0.0, 9.226], [7.3, 4.214657, 11.5325], [1.46, 2.528794, 9.226], [5.84, 1.685863, 11.5325], [2.92, 0.0, 9.226], [4.38, 4.214657, 11.5325], [4.38, 2.528794, 9.226], [2.92, 1.685863, 11.5325]]}, "relaxed_by_dft_angstrom": {"symbols": ["Cu", "Ti", "Ti", "Ti", "Ti", "Ti", "Ti", "Ti", "Ti", "Ti", "Ti", "Ti", "Ti", "Ti", "Ti", "Ti", "Ti", "Ti", "Ti", "Ti", "Ti", "Ti", "Ti", "Ti"], "cell": [[5.84, 0.0, 0.0], [2.92, 5.057588, 0.0], [0.0, 0.0, 13.839]], "positions": [[-0.0, 0.0, 0.0], [7.319748, 4.226058, 2.233637], [1.524395, 2.491616, 0.0], [5.84, 1.66306, 2.233637], [2.92, 0.074357, 0.0], [4.360252, 4.226058, 2.233637], [4.315605, 2.491616, -0.0], [2.92, 1.685863, 2.351604], [-0.0, 0.0, 4.520238], [7.307664, 4.219082, 6.9195], [1.446321, 2.536691, 4.598073], [5.84, 1.677013, 6.9195], [2.92, -0.015794, 4.598073], [4.372336, 4.219082, 6.9195], [4.393679, 2.536691, 4.598073], [2.92, 1.685863, 6.9195], [-0.0, 0.0, 9.318762], [7.319748, 4.226058, 11.605363], [1.446321, 2.536691, 9.240927], [5.84, 1.66306, 11.605363], [2.92, -0.015794, 9.240927], [4.360252, 4.226058, 11.605363], [4.393679, 2.536691, 9.240927], [2.92, 1.685863, 11.487396]]}}, {"cell": "close-packed stack, one Cu in layer 1 from a fault", "k_mesh": [15, 15, 6], "energy_eV": -64230.91464035008, "stress_GPa": [[0.0773, 0.0085, -0.018], [0.0085, 0.0871, 0.0104], [-0.018, 0.0104, -1.0071]], "total_site_moment_bohr_magnetons": 0.0, "start_made_by": "the ideal lattice", "start_angstrom": {"symbols": ["Cu", "Ti", "Ti", "Ti", "Ti", "Ti", "Ti", "Ti", "Ti", "Ti", "Ti", "Ti", "Ti", "Ti", "Ti", "Ti", "Ti", "Ti", "Ti", "Ti", "Ti", "Ti", "Ti", "Ti"], "cell": [[5.84, 0.0, 0.0], [2.92, 5.057588, 0.0], [-1.46, 0.842931, 13.839]], "positions": [[0.0, 0.0, 0.0], [7.3, 4.214657, 2.3065], [1.46, 2.528794, 0.0], [5.84, 1.685863, 2.3065], [2.92, 0.0, 0.0], [4.38, 4.214657, 2.3065], [4.38, 2.528794, 0.0], [2.92, 1.685863, 2.3065], [2.92, 5.057588, 4.613], [1.46, 4.214657, 6.9195], [1.46, 2.528794, 4.613], [-0.0, 1.685863, 6.9195], [5.84, 5.057588, 4.613], [4.38, 4.214657, 6.9195], [4.38, 2.528794, 4.613], [2.92, 1.685863, 6.9195], [2.92, 5.057588, 9.226], [1.46, 4.214657, 11.5325], [1.46, 2.528794, 9.226], [-0.0, 1.685863, 11.5325], [5.84, 5.057588, 9.226], [4.38, 4.214657, 11.5325], [4.38, 2.528794, 9.226], [2.92, 1.685863, 11.5325]]}, "relaxed_by_dft_angstrom": {"symbols": ["Cu", "Ti", "Ti", "Ti", "Ti", "Ti", "Ti", "Ti", "Ti", "Ti", "Ti", "Ti", "Ti", "Ti", "Ti", "Ti", "Ti", "Ti", "Ti", "Ti", "Ti", "Ti", "Ti", "Ti"], "cell": [[5.84, 0.0, 0.0], [2.92, 5.057588, 0.0], [-1.46, 0.842931, 13.839]], "positions": [[9e-05, -5.1e-05, -0.024586], [7.326816, 4.227649, 2.255701], [1.464151, 2.526398, 0.025384], [5.842157, 1.656144, 2.255701], [2.920084, 0.003577, 0.02581], [4.355992, 4.228518, 2.249682], [4.376944, 2.526933, 0.02581], [2.91974, 1.686013, 2.391463], [2.922225, 5.056304, 4.519625], [1.463979, 4.217033, 6.902366], [1.446806, 2.536412, 4.622252], [-6.8e-05, 1.681229, 6.902366], [5.839968, 5.042027, 4.613834], [4.375543, 4.21723, 6.883519], [4.39346, 2.536602, 4.613834], [2.918462, 1.686751, 6.932857], [2.900556, 5.068814, 9.228756], [1.461486, 4.206299, 11.573351], [1.459347, 2.529171, 9.292524], [0.007981, 1.688754, 11.573351], [5.858792, 5.070739, 9.24725], [4.377451, 4.216128, 11.445937], [4.378007, 2.505945, 9.24725], [2.910032, 1.691618, 11.585966]]}}, {"cell": "close-packed stack, one Cu in layer 2 from a fault", "k_mesh": [15, 15, 6], "energy_eV": -64230.99026949658, "stress_GPa": [[-0.0693, 0.0124, 0.0042], [0.0124, -0.0549, -0.0024], [0.0042, -0.0024, -0.5358]], "total_site_moment_bohr_magnetons": 0.0, "start_made_by": "the ideal lattice", "start_angstrom": {"symbols": ["Ti", "Cu", "Ti", "Ti", "Ti", "Ti", "Ti", "Ti", "Ti", "Ti", "Ti", "Ti", "Ti", "Ti", "Ti", "Ti", "Ti", "Ti", "Ti", "Ti", "Ti", "Ti", "Ti", "Ti"], "cell": [[5.84, 0.0, 0.0], [2.92, 5.057588, 0.0], [-1.46, 0.842931, 13.839]], "positions": [[0.0, 0.0, 0.0], [7.3, 4.214657, 2.3065], [1.46, 2.528794, 0.0], [5.84, 1.685863, 2.3065], [2.92, 0.0, 0.0], [4.38, 4.214657, 2.3065], [4.38, 2.528794, 0.0], [2.92, 1.685863, 2.3065], [2.92, 5.057588, 4.613], [1.46, 4.214657, 6.9195], [1.46, 2.528794, 4.613], [-0.0, 1.685863, 6.9195], [5.84, 5.057588, 4.613], [4.38, 4.214657, 6.9195], [4.38, 2.528794, 4.613], [2.92, 1.685863, 6.9195], [2.92, 5.057588, 9.226], [1.46, 4.214657, 11.5325], [1.46, 2.528794, 9.226], [-0.0, 1.685863, 11.5325], [5.84, 5.057588, 9.226], [4.38, 4.214657, 11.5325], [4.38, 2.528794, 9.226], [2.92, 1.685863, 11.5325]]}, "relaxed_by_dft_angstrom": {"symbols": ["Ti", "Cu", "Ti", "Ti", "Ti", "Ti", "Ti", "Ti", "Ti", "Ti", "Ti", "Ti", "Ti", "Ti", "Ti", "Ti", "Ti", "Ti", "Ti", "Ti", "Ti", "Ti", "Ti", "Ti"], "cell": [[5.84, 0.0, 0.0], [2.92, 5.057588, 0.0], [-1.46, 0.842931, 13.839]], "positions": [[7.7e-05, -0.001408, 0.080318], [7.301109, 4.214017, 2.294225], [1.461258, 2.529432, 0.080318], [5.768759, 1.726994, 2.329453], [2.922065, -0.001192, 0.086194], [4.378334, 4.133943, 2.328073], [4.378303, 2.529774, -0.037253], [2.989067, 1.727663, 2.328073], [2.895909, 5.045172, 4.541082], [1.461056, 4.214047, 6.805713], [1.458707, 2.555866, 4.541082], [0.014082, 1.677732, 6.904719], [5.864122, 5.043662, 4.533881], [4.376589, 4.231263, 6.890851], [4.38004, 2.528771, 4.676766], [2.903913, 1.680514, 6.890851], [2.917268, 5.063203, 9.216002], [1.443561, 4.224148, 11.530841], [1.453771, 2.528352, 9.216002], [-0.000586, 1.686201, 11.629302], [5.842983, 5.055866, 9.18956], [4.398295, 4.221711, 11.547892], [4.388282, 2.524012, 9.238161], [2.923038, 1.666492, 11.547892]]}}, {"cell": "close-packed stack, one Cu in layer 3 from a fault", "k_mesh": [15, 15, 6], "energy_eV": -64230.87360564166, "stress_GPa": [[-0.2349, -0.0008, 0.0049], [-0.0008, -0.2359, -0.0029], [0.0049, -0.0029, -0.6269]], "total_site_moment_bohr_magnetons": 0.0, "start_made_by": "the ideal lattice", "start_angstrom": {"symbols": ["Ti", "Ti", "Ti", "Ti", "Ti", "Ti", "Ti", "Ti", "Cu", "Ti", "Ti", "Ti", "Ti", "Ti", "Ti", "Ti", "Ti", "Ti", "Ti", "Ti", "Ti", "Ti", "Ti", "Ti"], "cell": [[5.84, 0.0, 0.0], [2.92, 5.057588, 0.0], [-1.46, 0.842931, 13.839]], "positions": [[0.0, 0.0, 0.0], [7.3, 4.214657, 2.3065], [1.46, 2.528794, 0.0], [5.84, 1.685863, 2.3065], [2.92, 0.0, 0.0], [4.38, 4.214657, 2.3065], [4.38, 2.528794, 0.0], [2.92, 1.685863, 2.3065], [2.92, 5.057588, 4.613], [1.46, 4.214657, 6.9195], [1.46, 2.528794, 4.613], [-0.0, 1.685863, 6.9195], [5.84, 5.057588, 4.613], [4.38, 4.214657, 6.9195], [4.38, 2.528794, 4.613], [2.92, 1.685863, 6.9195], [2.92, 5.057588, 9.226], [1.46, 4.214657, 11.5325], [1.46, 2.528794, 9.226], [-0.0, 1.685863, 11.5325], [5.84, 5.057588, 9.226], [4.38, 4.214657, 11.5325], [4.38, 2.528794, 9.226], [2.92, 1.685863, 11.5325]]}, "relaxed_by_dft_angstrom": {"symbols": ["Ti", "Ti", "Ti", "Ti", "Ti", "Ti", "Ti", "Ti", "Cu", "Ti", "Ti", "Ti", "Ti", "Ti", "Ti", "Ti", "Ti", "Ti", "Ti", "Ti", "Ti", "Ti", "Ti", "Ti"], "cell": [[5.84, 0.0, 0.0], [2.92, 5.057588, 0.0], [-1.46, 0.842931, 13.839]], "positions": [[-0.002477, 0.001431, 0.127881], [7.31993, 4.223696, 2.393176], [1.447853, 2.535807, 0.008408], [5.842137, 1.664084, 2.393176], [2.919683, -0.013375, 0.015129], [4.360085, 4.226155, 2.394502], [4.391425, 2.535756, 0.015129], [2.91823, 1.686885, 2.273466], [2.917346, 5.05912, 4.617382], [1.482756, 4.225678, 6.834177], [1.525998, 2.49069, 4.624295], [0.001833, 1.660645, 6.834177], [5.839361, 5.134045, 4.622967], [4.357607, 4.227585, 6.827656], [4.313467, 2.491119, 4.622967], [2.919035, 1.68642, 6.95884], [2.919077, 5.058121, 9.109964], [1.463425, 4.222435, 11.526697], [1.447091, 2.536247, 9.213407], [-0.005024, 1.679008, 11.526697], [5.844101, 5.043266, 9.201048], [4.377162, 4.216295, 11.492709], [4.394454, 2.532403, 9.201048], [2.925448, 1.682717, 11.555104]]}}], "run_times": ["r²SCAN lattice constants in the DFT code (2 atoms): 86 s on 16 vCPUs (Intel Xeon).", "r²SCAN equation of state in the DFT code (2 atoms): 23 s on 16 vCPUs (Intel Xeon).", "vibrations with the learned potential PET-MAD (96 atoms): 45 s on 16 vCPUs (AMD EPYC).", "search for sites, and vibrations, with the learned potential PET-MAD (96 atoms): 97 s on 16 vCPUs (AMD EPYC).", "r²SCAN relaxation, 4 runs (24 to 96 atoms): 23 to 267 s each on 16 vCPUs (AMD EPYC).", "r²SCAN relaxation, 4 runs (24 atoms): 325 to 813 s each on 60 vCPUs (AMD EPYC, Intel Xeon).", "search for states of lower symmetry with the learned potential PET-MAD (24 atoms): 34 s on 16 vCPUs (AMD EPYC)."]}